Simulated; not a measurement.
{"formula": "BaAuF", "space_group": "Cmcm", "property": "Mössbauer parameters", "of": {"nucleus": "197Au"}, "method": {"name": "r²SCAN+rVV10", "program": "dft", "known_error": "Those of linear gold(I) were 11 to 38% too small, and those of square-planar gold(III) up to 1.9 mm/s off, most of all where the measured one is near zero."}, "notes": ["Spin–orbit coupling is left out, which can move the gradients at and beside Au. In our tests it moved some heavy elements' by next to nothing, and Bi's in Bi₂Se₃ by over half.", "The line was fitted to shifts from −1.47 to +2.45 mm/s, so one outside that range may be further off.", "The remaining notes are on the crystal's structure and ground state.", "The ground state's two gaps alone don't show whether spin–orbit coupling has inverted the bands."], "caution": "The crystal's structure or ground state is in some doubt; see the notes after the results.", "structure": {"cell": {"a": 4.235, "b": 14.663, "c": 4.616}, "sites": [["Ba", "4c", 0, 0.1517, 0.25], ["Au", "4c", 0, 0.4487, 0.25], ["F", "4c", 0, 0.7545, 0.25]], "relaxed_in": "r²SCAN+rVV10", "starting_structure": "a calculated one from the Alexandria database"}, "values": {"sites": {"Au": {"isomer_shift_mm_per_s": null, "quadrupole_splitting_mm_per_s": 2.63, "Vzz_1e21_V_per_m2": 23.3, "asymmetry": 0.62, "Vzz_axis": "along a"}}}, "ground_state": {"method": "r²SCAN+rVV10", "program": "dft", "energy_above_hull_meV_per_atom": 87, "magnetic_order": "none"}, "notes_on_the_results": {"notes": ["The parameters are for atoms at rest. Velocities are for the γ ray of 77.3 keV. The splitting has the sign of eQVzz, for the ground level's tabulated quadrupole moment Q of +547 mb (Stone, IAEA, INDC(NDS)-0833, 2021).", "At Au the isomer shift comes out as +7.30 mm/s.", "By Löwdin's projections in the DFT code, Au's d orbitals hold 9.78 electrons, and dxy + dx²−y² − (dxz + dyz)/2 − dz² is −0.01, with z along the axis of Vzz. These counts move charge from anions to cations, so they compare only between sites with like neighbours, and to about 0.03 electron. A positive imbalance makes Vzz more positive, but uneven p orbitals, which aren't counted, often outweigh it.", "The isomer shift is against a source in Pt, from the density at the nucleus by a straight line that is fitted to the measured shifts of 12 sites. It misses those by nearly a fifth of their range, so the shift isn't given as a value.", "The remaining notes are on the crystal's structure and ground state.", "The ground state's bands, in r²SCAN+rVV10, touch or overlap only slightly, and that functional can close a real gap."]}, "run_times": {"this_property": ["r²SCAN+rVV10 single point with electric field gradients (6 atoms, 2,880 k-points): 36 s on 4 vCPUs (Intel Xeon).", "r²SCAN+rVV10 single point with electric field gradients on a coarser k-mesh as a check (6 atoms, 1,350 k-points): 52 s on 4 vCPUs (Intel Xeon).", "r²SCAN+rVV10 single point (6 atoms, 280 k-points): 16 s on 4 vCPUs (AMD EPYC).", "Together these used 6.9 vCPU-minutes."]}}